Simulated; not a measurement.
{"series": "Ions by the loss of Br from InBr3L (L neutral), in the gas", "what_changes": "the ligand L", "about": "These values are gathered from the members' own records, and the series may have further members that aren't given here. A pair of members is compared in the methods that have both. The methods disagree on it if two put it in opposite orders, each by more than any stated margin, and it's otherwise too close to tell if one is within that margin. Signs are counted likewise. A percentage is null where the mean size is within the margin. Agreement between methods doesn't show that they're right.", "quantities": [{"quantity": "the threshold at 0 K of dissociative attachment, with the electron on what is lost, in eV"}, {"quantity": "the threshold at 0 K of dissociative ionisation, in eV", "methods_and_checks": ["A threshold is the least energy that an electron has to bring for the parts at rest, with no barrier or resonance calculated, and a negative one means that the step gives out energy. Single points in PySCF, in a triple-zeta basis with diffuse functions (quadruple zeta for CCSD(T)), on ωB97X-D3(BJ) structures, with a shared spin–orbit shift and, unless the value is vertical, zero-point energy. A member may never have been made. Each ion has the lowest form that any start reached. Other isomers weren't searched for, and may lie lower. The check that follows covers only the members that are marked as within it. On 16 measured thresholds of dissociative ionisation (of halomethanes, three hydrides and three carbonyls), ωB97M-V is off by a mean of 0.25 eV (2.1%), which passes the limit of 3% that was set beforehand, as do its trends."], "members": [{"member": "e⁻ + InBr3(C2H4) → InBr2(C2H4)⁺ + Br + 2 e⁻ (L = C2H4, ethylene)", "ωB97M-V": 10.31, "PBE0-D3(BJ)": 10.33, "r²SCAN-D4": 10.4, "B2GP-PLYP-D3(BJ)": 10.35, "CCSD(T)": 10.38}, {"member": "e⁻ + InBr3(CO) → InBr2(CO)⁺ + Br + 2 e⁻ (L = CO, carbonyl)", "ωB97M-V": 10.67, "PBE0-D3(BJ)": 10.69, "r²SCAN-D4": 10.79, "B2GP-PLYP-D3(BJ)": 10.69, "CCSD(T)": 10.73}, {"member": "e⁻ + InBr3(PMe3) → InBr2(PMe3)⁺ + Br + 2 e⁻ (L = PMe3, trimethylphosphine)", "ωB97M-V": 9.68, "PBE0-D3(BJ)": 9.68, "r²SCAN-D4": 9.74, "B2GP-PLYP-D3(BJ)": 9.72}, {"member": "e⁻ + InBr3(NHMe2) → InBr2(NHMe2)⁺ + Br + 2 e⁻ (L = NHMe2, dimethylamine)", "ωB97M-V": 10.07, "PBE0-D3(BJ)": 10.09, "r²SCAN-D4": 10.16, "B2GP-PLYP-D3(BJ)": 10.1, "CCSD(T)": 10.13}, {"member": "e⁻ + InBr3(py) → InBr2(py)⁺ + Br + 2 e⁻ (L = py, pyridine)", "ωB97M-V": 9.74, "PBE0-D3(BJ)": 9.76, "r²SCAN-D4": 9.85, "B2GP-PLYP-D3(BJ)": 9.78}, {"member": "e⁻ + InBr3(NCMe) → InBr2(NCMe)⁺ + Br + 2 e⁻ (L = NCMe, acetonitrile)", "ωB97M-V": 9.86, "PBE0-D3(BJ)": 9.88, "r²SCAN-D4": 9.97, "B2GP-PLYP-D3(BJ)": 9.92, "CCSD(T)": 9.96}, {"member": "e⁻ + InBr3(OMe2) → InBr2(OMe2)⁺ + Br + 2 e⁻ (L = OMe2, dimethyl ether)", "ωB97M-V": 10.12, "PBE0-D3(BJ)": 10.15, "r²SCAN-D4": 10.25, "B2GP-PLYP-D3(BJ)": 10.15, "CCSD(T)": 10.18}, {"member": "e⁻ + InBr3(thf) → InBr2(thf)⁺ + Br + 2 e⁻ (L = thf, tetrahydrofuran)", "ωB97M-V": 9.97, "PBE0-D3(BJ)": 9.99, "r²SCAN-D4": 10.07, "B2GP-PLYP-D3(BJ)": 9.99}, {"member": "e⁻ + InBr3(SMe2) → InBr2(SMe2)⁺ + Br + 2 e⁻ (L = SMe2, dimethyl sulfide)", "ωB97M-V": 10.02, "PBE0-D3(BJ)": 10.03, "r²SCAN-D4": 10.1, "B2GP-PLYP-D3(BJ)": 10.06, "CCSD(T)": 10.09}], "agreement": {"margin": 0.05, "all methods": {"on_each_member's_sign": {"agree": 9, "disagree": 0}, "on_each_pair's_order": {"agree": 33, "disagree": 0, "too_close_to_tell": 3}}, "PBE0-D3(BJ) against ωB97M-V": {"on_each_member's_sign": {"agree": 9, "disagree": 0}, "on_each_pair's_order": {"agree": 33, "disagree": 0, "too_close_to_tell": 3}, "mean_difference": 0.0178, "mean_absolute_difference_as_percent_of_the_mean_size": 0.2, "mean_absolute_difference_in_changes_between_members_as_percent_of_their_mean_size": 2.4}, "r²SCAN-D4 against ωB97M-V": {"on_each_member's_sign": {"agree": 9, "disagree": 0}, "on_each_pair's_order": {"agree": 33, "disagree": 0, "too_close_to_tell": 3}, "mean_difference": 0.0989, "mean_absolute_difference_as_percent_of_the_mean_size": 1.0, "mean_absolute_difference_in_changes_between_members_as_percent_of_their_mean_size": 7.3}, "B2GP-PLYP-D3(BJ) against ωB97M-V": {"on_each_member's_sign": {"agree": 9, "disagree": 0}, "on_each_pair's_order": {"agree": 33, "disagree": 0, "too_close_to_tell": 3}, "mean_difference": 0.0356, "mean_absolute_difference_as_percent_of_the_mean_size": 0.4, "mean_absolute_difference_in_changes_between_members_as_percent_of_their_mean_size": 4.0}, "CCSD(T) against ωB97M-V": {"on_each_member's_sign": {"agree": 6, "disagree": 0}, "on_each_pair's_order": {"agree": 13, "disagree": 0, "too_close_to_tell": 2}, "mean_difference": 0.07, "mean_absolute_difference_as_percent_of_the_mean_size": 0.7, "mean_absolute_difference_in_changes_between_members_as_percent_of_their_mean_size": 4.8}}}, {"quantity": "the threshold at 0 K of dissociative attachment, with the electron on what remains, in eV"}]}